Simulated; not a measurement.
{"formula": "HoAu3", "space_group": "Pmmn", "property": "relaxed structure and ground state", "method": {"name": "BEEF-vdW", "program": "VASP 6.6.1", "in_general": "The crystal is relaxed with density functional theory in VASP, a plane-wave PAW code, using BEEF-vdW, a nonlocal van der Waals functional that was trained on molecules, solids and surfaces, with spin. DFT starts from a learned potential's guess (PET-MAD or PET-OMat) where that lies near the starting structure, and from the starting structure too where the guess goes far. A few collinear magnetic orders are tried wherever a moment survives, and the relaxation keeps the starting symmetry unless such an order lowers it. All this is at 0 K, for perfectly ordered crystals, without zero-point energy, spin–orbit coupling or a Hubbard U. VASP gives the energies, forces and stresses, and our own optimiser moves the atoms and the cell, with the stress corrected for the finite cutoff.", "caveats": ["Holding 4f in the core can leave false steps in formation energy against La and Lu, which keep it in the valence. We haven't measured them in BEEF-vdW. A frozen 4f shell overstates the lanthanides' contraction. In our r²SCAN tests against measured cells, insulators' volumes were typically 2% too large with Pr or Nd and 1 to 2% too small with Dy to Tm, against 0.5% too large with Y, La or Lu.", "Our PAW files hold the 4f electrons of Ho in the core, as those of a trivalent ion, so its 4f moments and levels are left out unless a method treats that shell by name."]}, "notes": ["Ho is calculated as trivalent, with its 4f electrons held in the core, so their moment and levels are left out.", "Holding 4f in the core can leave false steps in formation energy against La and Lu, which keep it in the valence. We haven't measured them in BEEF-vdW. A frozen 4f shell overstates the lanthanides' contraction. In our r²SCAN tests against measured cells, insulators' volumes were typically 2% too large with Pr or Nd and 1 to 2% too small with Dy to Tm, against 0.5% too large with Y, La or Lu."], "structure": {"origin_choice": 2, "cell": {"a": 5.061, "b": 6.265, "c": 5.196}, "sites": [["Ho", "2a", 0.25, 0.25, 0.1595], ["Au", "2b", 0.25, 0.75, 0.1671], ["Au", "4e", 0.25, -0.0044, 0.6658]], "relaxed_in": "BEEF-vdW", "starting_structure": "a measured one from the Crystallography Open Database", "before_relaxation": {"space_group": "Pmmn", "origin_choice": 2, "cell": {"a": 4.966, "b": 6.06, "c": 5.086}, "sites": [["Ho", "2a", 0.25, 0.25, 0.155], ["Au", "2b", 0.25, 0.75, 0.155], ["Au", "4e", 0.25, 0, 0.655]]}}, "values": {"volume_Å3_per_atom": 20.6, "density_g_per_cm3": 15.23, "formation_energy_eV_per_atom": -0.716, "band_gap_eV": 0.0, "magnetic_order_without_4f_moments": "none"}, "measured": ["Measured at an unlisted temperature: a = 4.966 Å, b = 6.060 Å and c = 5.086 Å (McMasters et al., Journal of the Less Common Metals, 1971; COD 1510499). The relaxed volume is 7.6% larger. In the measured cell, the relaxed fractional coordinates put every atom within 0.07 Å of its measured place."], "notes_on_the_results": {"notes": ["Relaxed HoAu₃: space group Pmmn, 8 atoms in the primitive cell, 20.60 Å³ per atom, 15.23 g/cm³", "Neighbours: Ho has 12 Au at 3.02 to 3.13 Å [anticuboctahedron]. Au1 has 8 Au (2 at 3.01, 2 at 3.03 and 4 at 3.11 Å) and 4 Ho (2 at 3.05 and 2 at 3.13 Å) [anticuboctahedron]. Au2 has 8 Au at 3.01 to 3.19 Å and 4 Ho (1 at 3.02, 1 at 3.08 and 2 at 3.10 Å) [anticuboctahedron].", "Formation energy: −0.716 eV per atom, from hcp Ho (space group P6_3/mmc) and fcc Au (space group Fm-3m).", "Magnetism: no moments. No lower state came from starting with parallel spins. Ho's 4f moment is left out, since its 4f electrons are held in the core.", "Band gap (BEEF-vdW): none, so it is a metal. The density of states at the Fermi level, averaged over about 0.1 eV, is 0.37 per eV per atom."]}, "run_times": {"this_calculation": ["VASP, BEEF-vdW single point, 4 runs (8 atoms): from 50 s (150 k-points, light settings) to 2.0 min (150 k-points, spin-polarised, light settings) on 16 vCPUs, summing to 5.6 min.", "The learned potential PET-OMat, finite-difference Hessian to precondition DFT's relaxation, 2 runs (8 atoms): 8 to 11 s each on 4 vCPUs (AMD EPYC).", "VASP, BEEF-vdW relaxation, 2 runs (8 atoms): 5.0 min (120 k-points, 4 steps) and 6.8 min (256 k-points, 3 steps) on 16 vCPUs (AMD EPYC).", "VASP, BEEF-vdW single point with band energies (8 atoms, 256 k-points, bands at 148 k-points): 3.0 min on 16 vCPUs (AMD EPYC).", "Together these used 5.5 vCPU-hours."]}}